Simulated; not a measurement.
{"formula": "TiNi15Ge4", "space_group": "P4/mmm", "property": "orbital make-up of the electronic states", "method": {"name": "r²SCAN, with Löwdin's projections of the states", "program": "our DFT code", "known_error": "In our tests on 61 crystals, our DFT code and VASP agreed within 0.05 eV on a centre and 1 point on a share nine times in ten, but another choice of orbitals often changes a share by 10 to 60% of itself, and typically moves a centre by 0.1 eV, or by 0.3 for an early metal's d and 0.7 for a metal's p."}, "notes": ["Our DFT code projects the states on free atoms' orbitals, made orthogonal by Löwdin's method, and our own script averages over energy, so counts and shares are approximate.", "A shell's centre is the mean energy of the middle 80% of its filled states, over all its element's atoms, and its marks are the means around their 10% and 90% points. Its count includes its share of the bonds, so a formally empty shell has one too.", "Energies are from the Fermi level, and states are counted down to −12 eV, or −17 for Ti 3d, Ge 4s and Ge 4p. A shell may have gaps between its marks, so its centre is a mean and needn't be a level. Weight in a distant band can pull a mark far out, and the centre too.", "Densities of states are of both spins, and are converged to about 5%, except beside narrow peaks and in dips. Those at the Fermi level are averaged over about 0.1 eV, so beside a steep edge they take in its tail.", "The rest of the states lies in shells that aren't named, such as most elements' outer s, or in no orbital, as between the atoms. Most metals' empty p shells aren't projected on, so their neighbours' counts and shares take in part of that weight."], "values": {"filled_shells": {"Ti 3d": {"electrons_per_atom": 2.9, "centre_eV": -2.78, "lower_mark_eV": -4.6, "upper_mark_eV": -1.0}, "Ni 3d": {"electrons_per_atom": 8.9, "centre_eV": -2.01, "lower_mark_eV": -3.9, "upper_mark_eV": -0.6}, "Ge 4s": {"electrons_per_atom": 1.5, "centre_eV": -9.82, "lower_mark_eV": -11.7, "upper_mark_eV": -3.4}, "Ge 4p": {"electrons_per_atom": 3.0, "centre_eV": -4.96, "lower_mark_eV": -7.3, "upper_mark_eV": -2.3}}, "states_at_the_fermi_level_per_eV_per_atom": 0.5, "mean_states_per_eV_per_atom_in_ranges_from_the_fermi_level": {"−1.5 to 0 eV": 1.95, "−0.3 to 0 eV": 1.07, "0 to 0.3 eV": 0.23, "0 to 1.5 eV": 0.5}, "shares_at_the_fermi_level_percent": {"Ni 3d": 91, "Ge 4p": 4, "Ti 3d": 1, "Ge 4s": 1, "the rest": 3}, "states_at_the_fermi_level_per_eV_per_atom_of_its_element": {"Ti 3d": 0.13, "Ni 3d": 0.61, "Ge 4s": 0.016, "Ge 4p": 0.091}}, "structure": {"cell": {"a": 3.544, "c": 17.666}, "sites": [["Ti", "1a", 0, 0, 0], ["Ni", "1c", 0.5, 0.5, 0], ["Ni", "2e", 0, 0.5, 0.5], ["Ni", "2h", 0.5, 0.5, 0.2014], ["Ni", "2h", 0.5, 0.5, 0.4002], ["Ni", "4i", 0, 0.5, 0.1013], ["Ni", "4i", 0, 0.5, 0.3005], ["Ge", "2g", 0, 0, 0.201], ["Ge", "2g", 0, 0, 0.4004]], "relaxed_in": "r²SCAN", "starting_structure": "a calculated one from the Alexandria database"}, "ground_state": {"method": "r²SCAN", "program": "our DFT code", "energy_above_hull_meV_per_atom": 1, "magnetic_order": "none"}, "notes_on_the_results": {"notes": ["Within 1.5 eV of the Fermi level the density of states, per eV and atom and averaged over about 0.1 eV, is highest (3.45) at −1.20 eV. It stays above half of that from −1.68 to −0.68 eV, which reaches beyond those 1.5 eV. Within 1.5 eV of the Fermi level it is lowest (0.18) at +0.20 eV."]}, "run_times": {"this_property": ["Our DFT code, r²SCAN single point with density of states, 2 runs (20 atoms, 1,444-point k-mesh for the density of states, spin-polarised): 2.6 min (300 k-points) and 12 min (675 k-points) on 16 vCPUs."]}}